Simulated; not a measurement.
{"formula": "SnTaV3O12", "space_group": "R3c", "property": "refractive index and optical absorption", "method": {"name": "r²SCAN by independent particles, moved to HSE06's gap, without excitons, local fields, phonons or spin–orbit coupling", "program": "dft", "known_error": "In our tests on 54 crystals with direct gaps over 1.2 eV, it missed the refractive index measured below the gap by 3% on average, while Abbe numbers were about a quarter too high, and absorption near the edge was often only half the measured."}, "notes": ["The onsets share the error of HSE06's gap. In our tests on 35 oxides of early transition metals to which it gave over 4 eV, HSE06's gap was always wider than the measured one, mostly an edge of absorption, by 1.0 eV on average.", "Coordinates of k are in the reciprocal axes of the conventional cell.", "The remaining notes are on the crystal's structure and ground state.", "In our tests on thirteen oxides of pentavalent V, the gap in r²SCAN was from 13% narrower than the measured one to 30% wider, and more often wider."], "values": {"refractive_index_at_long_wavelengths": 1.94, "electronic_permittivity": 3.75, "refractive_index_at_589_nm": 2.01, "refractive_index_at_589_nm_by_polarisation": {"across c": 2.01, "along c": 2.0}, "birefringence_at_long_wavelengths": 0.002, "birefringence_at_589_nm": 0.003, "abbe_number": 19, "onset_of_direct_absorption_at_1_per_μm_eV": 4.18, "onset_above_band_gap_eV": 0.15, "onset_of_direct_absorption_at_10_per_μm_eV": 4.62, "direct_absorption_at_589_nm_per_μm": 0, "efficiency_of_an_ideal_solar_cell_0.5_μm_thick_by_direct_absorption_percent": 0.0}, "structure": {"cell": {"a": 9.192, "c": 23.598}, "sites": [["Sn", "6a", 0, 0, 0.0003], ["Ta", "6a", 0, 0, 0.2175], ["V", "18b", 0.0515, 0.3867, 0.2743], ["O", "18b", 0.032, 0.1904, 0.2616], ["O", "18b", 0.0389, 0.1976, 0.5501], ["O", "18b", 0.171, 0.473, 0.6177], ["O", "18b", 0.1777, 0.4791, 0.3315]], "relaxed_in": "r²SCAN", "starting_structure": "a guess, made by putting other elements into another crystal's structure, and relaxing or resizing it with learned potentials"}, "ground_state": {"method": "r²SCAN", "program": "dft", "energy_above_hull_meV_per_atom": 0, "magnetic_order": "none"}, "notes_on_the_results": {"notes": ["Every transition is moved up by 1.04 eV, which makes the least direct gap 4.09 eV, as in HSE06. The band gap in HSE06 is 4.03 eV, and without phonons nothing is absorbed between the two.", "The transition across r²SCAN's least direct gap, at the zone-boundary point k = (0, 0.5, 1), is weak: its Kane energy 2|p|²/m is 0.02 eV, as a mean over polarisations (0.01 across c and 0.04 along c). The first transition at that point whose mean Kane energy is 1 eV or more lies 1.20 eV higher.", "Some polarisation reaches 1 per μm at 4.13 eV, and at 4.22 eV all of them do, a spread of 0.08 eV. By axis, it is first reached at 4.22 eV across c and 4.13 eV along c.", "Up to 11 eV, the mean ε₂, smoothed by 0.1 eV, has peaks of 5.6 at 5.3 eV, 4.9 at 6.5 eV and 4.1 at 8.3 eV."]}, "run_times": {"this_property": ["HSE06 single point (34 atoms, 2×2×2 k-mesh): 16 s on 16 vCPUs (AMD EPYC).", "r²SCAN single point with independent-particle optics (34 atoms, 3×3×3 k-mesh, 294 bands, k·p interpolation between the k-points): 2.9 min on 4 vCPUs (AMD EPYC).", "r²SCAN single point with independent-particle optics (34 atoms, 3×3×3 k-mesh, 1 k-point for the optics, 97 empty bands): 71 s on 4 vCPUs (AMD EPYC).", "Together these used 20 vCPU-minutes."]}}